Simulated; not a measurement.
{"formula": "Bi2ZnRhO6", "space_group": "R3", "property": "relaxed structure and formation energy", "method": {"name": "r²SCAN", "program": "dft", "known_error": "On oxides and halides in our tests, it missed measured formation enthalpies by 0.07 eV per atom and volumes by 1% on average. Its competing phases and elements may have used any of our builds. Put on one zero, their energies agreed within 0.13 meV per atom in nine of ten, but about one magnetic run in fifty ended in another state."}, "notes": ["A learned potential took the relaxation's first steps, and DFT finished it. No distortion of lower symmetry was looked for, except any that an order of spins or orbitals brings, so the crystal may be unstable against one.", "The hull is built from a list of measured and predicted phases of these elements, in the same method. Most of those were relaxed by a learned potential and then loosely by DFT, which in a few left the potential's cell as it was.", "In our tests the cohesive energies of 22 transition metals missed by 0.4 eV per atom on average, and a compound carries its elements' errors in proportion.", "Without spin–orbit coupling, which lowers free atoms of Tl, Pb, Bi and Po, the cohesive energy is too high.", "The states at the Fermi level are averaged over about 0.1 eV.", "A label such as Bi1 counts that element's sites, in the structure's order.", "The formation energy is relative to rhombohedral Bi, hcp Zn, fcc Rh and O₂ molecules.", "Our list of phases has no other structure of this formula, so none was compared.", "Without a U, r²SCAN can turn an insulating oxide or halide with moments into a metal.", "The magnetic orders were compared without spin–orbit coupling, which is strong on Rh, and can change which is lowest.", "r²SCAN can give a metal moments that are too large, or that the real one lacks, and can choose the wrong order."], "caution": "Some of these results are doubtful; see the notes after them.", "structure": {"cell": {"a": 5.618, "c": 13.812}, "sites": [["Bi", "3a", 0, 0, 0], ["Bi", "3a", 0, 0, 0.4934], ["Zn", "3a", 0, 0, 0.226], ["Rh", "3a", 0, 0, 0.7124], ["O", "9b", 0.0892, 0.3468, 0.7846], ["O", "9b", 0.0943, 0.7313, 0.2872]], "relaxed_in": "r²SCAN", "before_relaxation": {"source": "a calculated one from the Alexandria database", "space_group": "R3", "cell": {"a": 5.68, "c": 14.11}, "sites": [["Bi", "3a", 0, 0, 0], ["Bi", "3a", 0, 0, 0.4929], ["Zn", "3a", 0, 0, 0.2251], ["Rh", "3a", 0, 0, 0.7101], ["O", "9b", 0.0829, 0.3457, 0.7823], ["O", "9b", 0.0879, 0.7238, 0.2848]]}}, "values": {"formation_energy_eV_per_atom": -1.198, "energy_above_hull_meV_per_atom": 69, "cohesive_energy_eV_per_atom": 4.05, "band_gap_eV": 0.0, "states_at_fermi_level_per_eV_per_atom": 0.23, "unenhanced_sommerfeld_coefficient_mJ_per_K2_per_mol_of_atoms": 0.55, "density_g_per_cm3": 9.0, "volume_Å3_per_atom": 12.59, "magnetic_order": "ferromagnetic", "kind_of_order_is_decided_in_this_method": true, "net_moment_μB_per_formula_unit": 1.0, "formation_energy_with_spin_orbit_eV_per_atom": -1.107, "band_gap_with_spin_orbit_eV": 0.0, "states_at_fermi_level_with_spin_orbit_per_eV_per_atom": 0.29, "dimensions_of_bonding": 3, "is_polar": true, "nearest_neighbours_Å": {"Rh–O": 2.01, "Zn–O": 2.02, "Bi–O": 2.3}, "neighbours": {"Bi1": "6 O (3 at 2.30 and 3 at 2.41 Å)", "Bi2": "6 O (3 at 2.35 and 3 at 2.41 Å)", "Zn": "6 O (3 at 2.02 and 3 at 2.21 Å) [ZnO₆ octahedron, angles 79 to 104°]", "Rh": "6 O (3 at 2.01 and 3 at 2.02 Å) [RhO₆ octahedron, angles 84 to 98°]", "O1": "1 Rh at 2.02 Å, 1 Zn at 2.21 Å and 2 Bi at 2.30 and 2.41 Å", "O2": "1 Rh at 2.01 Å, 1 Zn at 2.02 Å (Rh–O–Zn 148°) and 2 Bi at 2.35 and 2.41 Å"}, "shortest_distances_of_other_pairs_Å": {"Bi–Rh": 3.03, "Bi–Zn": 3.12, "Zn–Rh": 3.87, "Bi–Bi": 3.93}, "lowest_mixture_of_other_formulas": [{"formula": "Bi2Rh2O7", "space_group": "Fd-3m", "share_of_atoms": 0.55, "formation_energy_eV_per_atom": -1.126, "structure_is_from": "the Materials Project"}, {"formula": "Bi2O3", "space_group": "P2_1/c", "share_of_atoms": 0.25, "formation_energy_eV_per_atom": -1.284, "structure_is_from": "the Materials Project"}, {"formula": "ZnO", "space_group": "P6_3mc", "share_of_atoms": 0.2, "formation_energy_eV_per_atom": -1.636, "structure_is_from": "the Materials Project"}], "energy_above_that_mixture_meV_per_atom": 69}, "notes_on_the_results": {"notes": ["The values with spin–orbit coupling rest on a further run, with no atom moved and the spins started along c. All the others leave it out. In our tests on four compounds of Pb, formation energies lay 0.12 eV per atom below measured enthalpies on average without the coupling, and 0.03 below with it. The coupling's change in the states at the Fermi level is only rough, above all near a band's edge, since its tetrahedra aren't corrected for the bands' curvature. The states vary steeply with energy near the Fermi level, so their average can be far from the density at that level itself.", "Through its 6 O, Bi1 shares a face with 1 Zn, edges with 3 Rh, and corners with 6 Bi (Bi–O–Bi 113 to 116°) and 3 Zn. Through its 6 O, Bi2 shares a face with 1 Rh, edges with 3 Zn, and corners with 6 Bi (Bi–O–Bi 113 to 116°) and 3 Rh. Through its 6 O, Zn shares a face with 1 Bi, edges with 3 Bi, and corners with 3 Bi and 6 Rh. Through its 6 O, Rh shares a face with 1 Bi, edges with 3 Bi, and corners with 3 Bi and 6 Zn.", "The Rh ions lie on a symmetry axis and, by a rough count from the net moment, may have their d level partly filled. Uniform strains that split it led to no clearly lower state, but no run started from a Jahn–Teller distortion that alternates from ion to ion. So r²SCAN could have missed a gap that needs such a distortion, or an order of the orbitals or charges.", "It has no gap, as the valence and conduction bands overlap, by at least 0.50 eV.", "With spin–orbit coupling it has no gap, as the valence and conduction bands, of both spins together, overlap by at least 0.52 eV. Without it there is none, as they overlap by at least 0.50 eV. The two overlaps come from different k-points, so a change in them needn't all be the coupling's."]}, "run_times": {"relaxation_and_ground_state": ["The learned potential PET-MAD, first guess at the structure, which DFT may not use (10 atoms): 23 s on 4 vCPUs (Intel Xeon).", "r²SCAN single point, 6 runs (10 atoms): from 6 s to 23 s (both of those: 5×5×5 k-mesh, spin-polarised, light settings) on 4 vCPUs (AMD EPYC), summing to 82 s.", "r²SCAN single point, 9 runs (spin-polarised): from 9 s (20 atoms, 108 k-points, light settings) to 7.2 min (40 atoms, 256 k-points) on 16 vCPUs (AMD EPYC), summing to 11 min.", "r²SCAN relaxation, 3 runs (spin-polarised): from 18 s (20 atoms, 196 k-points, 4 steps) to 5.1 min (40 atoms, 84 k-points, 6 steps) on 16 vCPUs (AMD EPYC), summing to 5.8 min.", "r²SCAN single point with band energies, 5 runs (10 atoms, 1,024 k-points, spin-polarised): from 20 s (bands at 26 k-points) to 72 s (bands at 982 k-points) on 16 vCPUs (AMD EPYC), summing to 3.2 min.", "r²SCAN single point with density of states (10 atoms, 5×5×5 k-mesh, 10×10×10 k-mesh for the density of states, spin-polarised): 13 s on 16 vCPUs (AMD EPYC).", "r²SCAN+SOC single point with density of states (10 atoms, 5×5×5 k-mesh, 10×10×10 k-mesh for the density of states): 44 s on 16 vCPUs (AMD EPYC).", "r²SCAN+SOC single point with band energies (10 atoms, 5×5×5 k-mesh, bands at 17 k-points): 15 s on 16 vCPUs (AMD EPYC).", "Together these used 5.7 vCPU-hours."]}}